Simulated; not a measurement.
{"formula": "Ag3Zn7Ga", "space_group": "P3m1", "property": "optical response and colour of a metal", "method": {"name": "r²SCAN", "program": "dft", "known_error": "In our tests on 21 metals, its reflectance near 633 nm missed the measured one by 4 percentage points in the median, but by 19 to 28 in copper, TiN and AuAl₂, and in an earlier test by 38 in VN."}, "notes": ["The spectrum is that of independent particles, without local fields or spin–orbit coupling. The free electrons' damping isn't calculated, but taken as 0.1 eV. The transitions between bands are smeared by 0.1 eV, and their lifetimes, which would smooth peaks and dips, are left out.", "A reflectance is a flat surface's at normal incidence, and the colour is that of its mirror reflection in daylight. They and ε are means over polarisations. The film is free-standing and has that mean ε, and the sunlight is AM1.5G. The sphere is far smaller than the wavelength, and a value for a range is a mean over photon energy.", "r²SCAN puts the filled d bands of Ag too high, so any transitions from them begin too low, in a true metal by some tenths of an eV.", "The lowest plasmon is taken as the first energy at which ε₁ rises through zero with an ε₂ under 2, or under 5 if that zero is sharp. The strongest peak of energy loss can lie far higher. Over 8 eV ε₁ often grazes zero, so the plasmon can be many eV wide, and another zero could have counted. Its energy hasn't been tested against measurement."], "values": {"unscreened_plasma_energy_of_free_electrons_eV": 6.82, "least_unscreened_plasma_energy_over_polarisations_eV": 6.42, "polarisation_of_plasmon_and_onset": "none, as they are those of the mean ε", "lowest_plasmon_eV": 10.76, "interband_onset_eV": null, "reflectance_percent": {"450 nm": 81, "550 nm": 80, "633 nm": 80, "650 nm": 79}, "permittivity_at_633_nm": {"ε1": -28, "ε2": 24}, "interband_ε2": {"0.5 eV": 176, "0.75 eV": 87, "1 eV": 62, "1.25 eV": 44, "1.5 eV": 33, "2 eV": 22, "3 eV": 9.0, "5 eV": 2.4}, "plasmonic_quality_−ε1/ε2_at_633_nm": 1.1, "colour_CIELAB": {"L*": 92, "a*": 0, "b*": -1, "C*": 1}, "sunlight_absorbed_by_an_opaque_piece_percent": 19, "daylight_through_a_10_nm_film_percent": 15, "width_of_hyperbolic_range_eV": 0.0, "absorption_of_a_small_sphere_in_water_um2_per_um3": {"400 to 700 nm": 6.5, "700 to 1350 nm": 2.3}, "mean_interband_ε2_from_800_to_2500_nm": 71}, "structure": {"cell": {"a": 5.541, "c": 6.651}, "sites": [["Ag", "3d", 0.1663, 0.8337, 0], ["Zn", "1a", 0, 0, 0.3339], ["Zn", "3d", 0.5033, 0.4967, 0.3308], ["Zn", "3d", 0.8317, 0.1683, 0.663], ["Ga", "1b", "1/3", "2/3", 0.6644]], "relaxed_in": "r²SCAN", "starting_structure": "a calculated one from the Alexandria database"}, "ground_state": {"method": "r²SCAN", "program": "dft", "energy_above_hull_meV_per_atom": 99, "magnetic_order": "none"}, "notes_on_the_results": {"notes": ["The free electrons' plasma energy is 6.82 eV (7.0 across c and 6.4 along c). With the transitions between bands, the lowest plasmon lies at 10.76 eV, where the mean ε₁ rises through zero and ε₂, with the free electrons' part, is 1.1.", "The mean ε₂ of the transitions between bands is already over 1 at 0.3 eV, the lowest energy that is looked at, so no onset is given. A clear window, in which it stays under 1 just above the plasmon, is looked for only where the plasmon lies under 5 eV.", "At 633 nm, by axis, ε is −37 + 20i across c and −9.6 + 33i along c. Depending on the polarisation, it reflects 86% across c and 67% along c, a contrast of 19 points.", "The absorption of a small sphere of it in water has no strong, clear peak between 0.5 and 5 eV, but rises to 194 μm² per μm³ by 5 eV. The sphere's plasmon needs ε₁ near −3.5 and a small ε₂.", "From 1.50 eV to 1.63 eV, ε₁ is negative for one polarisation and positive for another. But to count as hyperbolic it has to be larger in size than ε₂ in both, and no such range is 0.05 eV wide. Within that stretch it comes nearest at 1.56 eV, where ε is −51 + 33i across c and 0.44 + 31i along c."]}, "run_times": {"this_property": ["r²SCAN single point with independent-particle optics (11 atoms, 448 k-points, 133 bands, k·p interpolation between the k-points): 4.3 min on 4 vCPUs (Intel Xeon)."]}}